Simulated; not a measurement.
{"formula": "Y5Sn2Bi2", "space_group": "Cmce", "property": "magnetic ground state among collinear orders", "method": {"name": "r²SCAN+rVV10", "program": "dft", "known_error": "On metals with no moment on V to Ni or in an f shell in our tests, it told rightly whether a magnet has a net moment or is an antiferromagnet in 4 of 7, gave moments to 7 of 18 that have no magnetic order, and made weak magnets' moments several times too large. Its competing phases and elements may have used any of our builds. Put on one zero, their energies agreed within 0.13 meV per atom in nine of ten, but about one magnetic run in fifty ended in another state."}, "notes": ["The moments are spins alone, and a site's is that within a sphere whose radius is about 0.4 of its atom's shortest bond.", "A label such as Y1 counts that element's sites, in the structure's order.", "The values with spin–orbit coupling rest on a further run, with no atom moved and the spins started along c. All the others leave it out.", "The polarisation is averaged over about 0.1 eV."], "caution": "Some of these results are doubtful; see the notes after them.", "values": {"magnetic_order": "ferromagnetic", "kind_of_order_is_decided_in_this_method": false, "net_moment_μB_per_formula_unit": 1.02, "magnetisation_T": 0.046, "site_moments_μB": {"Y1": 0.1, "Y2": 0.1}, "spin_polarisation_at_fermi_level_percent": 60, "with_spin_orbit": {"net_spin_moment_μB_per_formula_unit": 0.99}, "without_it_on_the_same_k_points": {"net_spin_moment_μB_per_formula_unit": 0.98}, "list_of_orders": [{"order": "parallel spins", "energy_meV_per_magnetic_atom": -3.3}, {"order": "no moments", "energy_meV_per_magnetic_atom": 0}]}, "structure": {"cell": {"a": 15.496, "b": 8.191, "c": 8.211}, "sites": [["Y", "4a", 0, 0, 0], ["Y", "16g", 0.132, 0.1642, 0.3366], ["Sn", "8f", 0, 0.1378, 0.6371], ["Bi", "8d", 0.2039, 0, 0]], "relaxed_in": "r²SCAN+rVV10", "starting_structure": "a calculated one from the Open Quantum Materials Database"}, "ground_state": {"method": "r²SCAN+rVV10", "program": "dft", "energy_above_hull_meV_per_atom": 7}, "notes_on_the_results": {"notes": ["By their coarse meshes of k-points, the list's energies can be several meV off.", "The magnetic order is undecided, since the lowest states are too close to rank with confidence. One of them has no moments, and the values are for another. DFT often gives a metal weak moments that the real one lacks, so this one's may not be real.", "This is the lowest state found from seven collinear starts. The list's distances and energies, per Y, are from rougher runs with fewer k-points, on the structure relaxed from parallel spins. With the two compared states relaxed and with the full k-points, the best other state lies 2.5 meV per Y higher."]}}